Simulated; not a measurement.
{"subject": "Diffusion of one Al adatom on bare TiN(111), ending in Ti", "series": ["Adatoms on bare TiN(111), ending in Ti, in which the adatom changes", "Al adatoms on bare faces of compounds and semiconductors, in which the substrate changes"], "substrate": "The cell has Ti₄₈N₃₆O₁₂ and one adatom, in 10.35 × 10.35 Å at 120°, and is 23.7 Å high. The slab was cut from the bulk crystal, with 7 atomic layers, of which 4 are Ti. The lowest 3 are held at the bulk's places. A held layer of O covers its back. Its lattice constants are r²SCAN+rVV10's. This slab's lowest state is magnetic in r²SCAN+rVV10, and more weakly so in RPBE, which wasn't checked against a measurement. In rev-vdW-DF2 the slab's moments of over 0.3 μB are all parallel. The clean slab was relaxed in each semilocal method, also from one random shake, which found nothing lower by over 0.02 eV.", "method": {"rev-vdW-DF2": "Plane-wave PAW in the DFT code, with a cutoff of 510 eV (the middle of a smooth one), 3 × 3 k-points centred on Γ, Gaussian smearing of 0.15 eV extrapolated to zero, and a dipole correction. Spin is collinear, with a free moment. Each site and saddle is converged to 0.03 eV/Å on DFT's own forces, and each saddle's DFT curvature along its path is negative or nearly zero, unless a doubt says otherwise. Forces had an SCF tolerance of 1e-6 eV an atom, which is looser than the default. Each energy had the default, and the program's search for lower electronic states. In a magnetic slab that search keeps the order of the slab's moments.", "r²SCAN+rVV10": "Converged in the same way in the same cell, with a cutoff of 570 eV. Its points began at rev-vdW-DF2's, and it had no search of its own for other sites or paths.", "RPBE": "Converged in the same way in the same cell, with a cutoff of 510 eV. Its points began at rev-vdW-DF2's, and it had no search of its own for other sites or paths.", "search": "The learned potential PET-MAD-S v1.6.0, corrected to this case's 19 rev-vdW-DF2 points, proposed the structures. From 6 unlike places it found 2 sites and traced 2 paths between sites. Exchange with the surface's atoms isn't covered. Every energy here is DFT's, but which sites a saddle joins, and the stability of each point in other directions, rest on that corrected potential.", "left_out": "The energies have no zero-point or thermal part, and no spin–orbit coupling. The cell is neutral, and the surface has no defects but those named."}, "known_errors": ["Against 87 measured barriers on flat faces, mostly of metals, r²SCAN+rVV10's median error is 26% (0.08 eV), more often too high than too low, which misses our mark of 20%. Between cases that share an adatom or a substrate and differ by over 0.1 eV, it has the right order in 169 of 186 pairs, with a mean error of 47% of the mean difference. The measurements have errors too, and those of different laboratories sometimes differ severalfold. Only 9 of them aren't on metals (Ge(001), Si(001), TiO2(110), graphene), and there the median error is 31% (0.09 eV), or 26% in PBEsol.", "Against 26 measured adsorption energies of metal atoms, nearly all on metals, r²SCAN+rVV10's median error is 26% (0.53 eV; always guessing the measured median gives 15%), and it binds too strongly in 21. That misses our mark of 10%.", "A harder search from other starts, begun on another potential, was made for 19 random cases of this sort (4 slower ones, on the less symmetric faces above all, had not ended, and may do worse). It changed 1 of 18 barriers by over 0.03 eV (+0.12 eV), and 3 more had a value in only one of the searches. Rearranged structures are only met by chance, and it met one over 0.1 eV below the usual search's lowest in 4 of those cases. In one its lowest site was 0.1 eV (3%) lower.", "Thicker or wider slabs of this sort weren't tried with an adatom."], "meanings": "An adsorption energy is from the clean slab and the free atom, and is negative where the atom binds. A barrier for hopping is the highest saddle on the lowest route that was found from the adatom's lowest site to a copy of it, less that site's energy. A structure counts as rearranged, and not as a site, if an atom of the slab has left its place, or if the adatom lies over 2 Å below where it would touch the slab from above (by covalent radii).", "doubts": ["Some of these results are doubtful; see the notes after them."], "energies_eV": {"barrier for hopping, in the easiest direction": {"rev-vdW-DF2": 0.179, "r²SCAN+rVV10": 0.137, "RPBE": 0.166}, "adsorption energy": {"rev-vdW-DF2": -3.577, "r²SCAN+rVV10": -3.814, "RPBE": -3.227}}, "agreement_between_methods": ["The barrier for hopping spans 0.042 eV among these 3 methods, or 26% of their mean size.", "The adsorption energy spans 0.587 eV among these 3 methods, or 17% of their mean size.", "They agree on the sign of each energy that more than one of them gives."], "rates_per_second": {"about": "At 25, 100, 250 and 400 °C, for crossing one copy of that saddle from the site that its barrier counts from, by transition-state theory with no tunnelling or recrossing. Every method takes rev-vdW-DF2's prefactors, which treat the adatom alone, on a held slab, as a quantum harmonic oscillator. The prefactors haven't been checked against measurements, and an error of 0.1 eV in a barrier changes a rate 49-fold at 25 °C and 5.6-fold at 400 °C.", "hopping, in the easiest direction": {"prefactor": "4.2e12, 4.1e12, 4.1e12, 4.1e12 (from vibrations of 4.0, 4.1 and 7.5 THz at the site, and 4.2 and 7.3 THz across the saddle)", "note": "The barrier is under 3 kT from 400 °C in r²SCAN+rVV10 and RPBE. The motion is then no longer by separate hops, and the rate is only a scale.", "rev-vdW-DF2": "3.9e9, 1.6e10, 7.7e10, 1.9e11", "r²SCAN+rVV10": "2.0e10, 5.8e10, 2.0e11, 3.8e11", "RPBE": "6.5e9, 2.4e10, 1.0e11, 2.3e11", "fastest_over_slowest": "5.1, 3.7, 2.5, 2.1"}}, "routes_in_rev-vdW-DF2": {"barrier for hopping, in the easiest direction": "Routes of this height span the whole plane. On the corrected potential one of them has 2 moves, of 1.7 and 1.7 Å, and advances by (-2.6, 1.5) Å."}, "sites_and_saddles_in_rev-vdW-DF2": {"lowest site": {"nearest_neighbours_A": "1 Ti at 2.66, 2 Ti at 2.67", "height_over_the_clean_slab's_outermost_atom_A": 2.03, "most_displaced_atom_of_the_slab": "Ti, by 0.04 Å", "adatom's_Bader_charge_e": -0.52, "adatom's_Hirshfeld_moment_muB_along_the_top_layer's": 0.0, "change_in_the_work_function_eV": -0.16, "atoms_around_the_adatom_A": "Al 0.00 0.00 0.00; Ti -1.70 0.01 -2.04; Ti 0.88 -1.48 -2.04; Ti 0.88 1.50 -2.03; N -0.84 -1.48 -3.16; N -0.84 1.50 -3.16; N 1.75 0.01 -3.16; Ti -1.69 -2.95 -2.01; Ti -1.69 2.97 -2.01; Ti 3.44 0.01 -2.01"}, "saddle of the hop": {"energy_over_the_lowest_site_eV": 0.179, "nearest_neighbours_A": "1 Ti at 2.60, 1 Ti at 2.61", "height_over_the_clean_slab's_outermost_atom_A": 2.07, "most_displaced_atom_of_the_slab": "Ti, by 0.07 Å", "adatom's_Bader_charge_e": -0.42, "adatom's_Hirshfeld_moment_muB_along_the_top_layer's": -0.02, "change_in_the_work_function_eV": -0.17, "adatom's_rough_share_of_the_motion_along_the_path": 0.98, "atoms_around_the_adatom_A": "Al 0.00 0.00 0.00; Ti -0.07 1.47 -2.14; Ti -0.06 -1.52 -2.13; Ti 2.45 -0.02 -2.04; Ti -2.62 -0.02 -2.03; N 0.79 -0.02 -3.24; N -1.81 1.47 -3.19; N -1.81 -1.52 -3.18"}, "other site 1": {"energy_over_the_lowest_site_eV": 0.077, "nearest_neighbours_A": "1 Ti at 2.68, 2 Ti at 2.69", "height_over_the_clean_slab's_outermost_atom_A": 2.05, "most_displaced_atom_of_the_slab": "N, by 0.07 Å", "adatom's_Bader_charge_e": -0.43, "adatom's_Hirshfeld_moment_muB_along_the_top_layer's": -0.01, "change_in_the_work_function_eV": -0.15, "atoms_around_the_adatom_A": "Al 0.00 0.00 0.00; Ti 1.70 0.00 -2.08; Ti -0.85 1.47 -2.08; Ti -0.86 -1.48 -2.08; N 0.00 0.00 -3.23; Ti 1.71 2.97 -2.03; Ti 1.71 -2.97 -2.03; Ti -3.43 0.00 -2.03"}}, "clean_surface": {"work_function_eV": {"rev-vdW-DF2": 4.71, "r²SCAN+rVV10": 4.57, "RPBE": 4.34}, "top_layer's_d_band_centre_from_the_Fermi_level_eV": {"rev-vdW-DF2": {"Ti": 1.06}}, "largest_Hirshfeld_moment_of_an_atom_muB": {"rev-vdW-DF2": 0.62, "r²SCAN+rVV10": 0.79, "RPBE": 0.7}}, "free_atom": {"moment_muB": {"rev-vdW-DF2": 1.0, "r²SCAN+rVV10": 1.0, "RPBE": 1.0}}, "notes_on_the_results": {"doubts": ["For the saddle of the hop, the program warned in rev-vdW-DF2 that it couldn't confirm the electronic state as the lowest.", "For the saddle of the hop and other site 1, the program warned in r²SCAN+rVV10 that it couldn't confirm the electronic state as the lowest.", "For the lowest site and saddle of the hop, the program warned in RPBE that it couldn't confirm the electronic state as the lowest."]}, "run_times": ["r²SCAN+rVV10 relaxation of a clean slab (96 atoms): 1,383 s on 16 vCPUs (AMD EPYC).", "rev-vdW-DF2 relaxation of a clean slab, 2 runs (96 atoms): 55 to 459 s each on 16 vCPUs (AMD EPYC).", "search for sites and paths on the learned potential PET-MAD-S v1.6.0 (97 atoms): 127 s on 8 vCPUs (AMD EPYC).", "rev-vdW-DF2 single points that steer the search in the DFT code, 3 runs (97 atoms): 181 to 207 s each on 16 vCPUs (AMD EPYC 9755, Intel Xeon).", "search for sites and paths on the learned potential PET-MAD-S v1.6.0, corrected to the DFT points so far, 3 runs (97 atoms): 110 to 321 s each on 8 vCPUs (AMD EPYC).", "rev-vdW-DF2 points that settle a minimum, and its search for lower states, in the DFT code, 2 runs (97 atoms): 1,493 to 1,494 s each on 16 vCPUs (AMD EPYC 9755, Intel Xeon).", "rev-vdW-DF2 points that settle a saddle, and its search for lower states, in the DFT code (97 atoms): 1,397 s on 16 vCPUs (Intel Xeon).", "rev-vdW-DF2 single point of a clean slab, with the search for lower states, in the DFT code (96 atoms): 538 s on 16 vCPUs (AMD EPYC).", "rev-vdW-DF2 states of a free atom in the DFT code (1 atoms): 164 s on 8 vCPUs (AMD EPYC).", "rev-vdW-DF2 single points for the adatom's vibrations in the DFT code, 2 runs (97 atoms): 464 to 479 s each on 16 vCPUs (AMD EPYC).", "r²SCAN+rVV10 single point of a clean slab, with the search for lower states, in the DFT code (96 atoms): 1,180 s on 16 vCPUs (AMD EPYC).", "r²SCAN+rVV10 states of a free atom in the DFT code (1 atoms): 332 s on 8 vCPUs (AMD EPYC).", "r²SCAN+rVV10 points that settle a minimum, and its search for lower states, in the DFT code, 2 runs (97 atoms): 2,006 to 2,481 s each on 32 vCPUs (AMD EPYC 9755).", "r²SCAN+rVV10 points that settle a saddle, and its search for lower states, in the DFT code (97 atoms): 3,586 s on 32 vCPUs (AMD EPYC 9755).", "RPBE relaxation of a clean slab, 2 runs (96 atoms): 45 to 466 s each on 16 vCPUs (AMD EPYC).", "RPBE single point of a clean slab, with the search for lower states, in the DFT code (96 atoms): 516 s on 16 vCPUs (AMD EPYC).", "RPBE states of a free atom in the DFT code (1 atoms): 42 s on 8 vCPUs (AMD EPYC).", "RPBE points that settle a minimum, and its search for lower states, in the DFT code, 2 runs (97 atoms): 1,377 to 1,946 s each on 16 vCPUs (Intel Xeon, Intel Xeon 6975P-C).", "RPBE points that settle a saddle, and its search for lower states, in the DFT code (97 atoms): 1,668 s on 16 vCPUs (Intel Xeon)."]}